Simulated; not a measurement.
{"formula": "RbAuPuTe3", "space_group": "Cmcm", "property": "altermagnetism and spin splitting", "method": {"name": "r²SCAN+rVV10", "program": "dft", "known_error": "Its classing of a given order agreed with a second analysis for all 137 antiferromagnets in our tests, so it is as sure as the calculated order and structure."}, "notes": ["These values belong to the calculated collinear order, which may well not be the real one, and another order would have others.", "The values leave out spin–orbit coupling.", "The remaining notes are on the crystal's structure and ground state.", "A partly filled 5f shell has several states in r²SCAN, and a calculation can end in one that is up to 0.1 eV per atom above the lowest, with another gap and another ranking of the magnetic orders. In our tests, r²SCAN's volumes for metals with moments on plutonium ran from 6% too small to 10% too large.", "The moments on plutonium are the spins alone, without the orbital moment, which opposes the spin and is usually as large or larger. The real moments on plutonium, and their order, may be quite different, and in many such metals they vanish. With five 5f electrons plutonium's real moment is about 1 μB at most, and with six it is zero, so a larger spin here doesn't mean a larger real moment.", "DFT can miss strong correlation in the 5f bands of plutonium, so the real states at the Fermi level may be quite different.", "r²SCAN+rVV10 can give a metal moments that are too large, or that the real one lacks, and can choose the wrong order."], "caution": "The crystal's structure or ground state is in some doubt; see the notes after the results.", "values": {"is_altermagnet": false, "largest_spin_moment_within_a_sphere_μB": 4.6, "best_other_order_less_best_altermagnet_meV_per_magnetic_atom": -9.0}, "structure": {"cell": {"a": 4.401, "b": 16.029, "c": 11.267}, "sites": [["Rb", "4c", 0, 0.2461, 0.25], ["Au", "4c", 0, 0.537, 0.25], ["Pu", "4a", 0, 0, 0], ["Te", "4c", 0, 0.928, 0.25], ["Te", "8f", 0, 0.3697, 0.5475]], "relaxed_in": "r²SCAN+rVV10", "starting_structure": "a calculated one from the Alexandria database"}, "ground_state": {"method": "r²SCAN+rVV10", "program": "dft", "energy_above_hull_meV_per_atom": 1, "magnetic_order": "antiferromagnetic", "kind_of_order_is_decided_in_this_method": false}, "notes_on_the_results": {"notes": ["In the calculated order, spins are parallel out to 7.15 Å, and opposed in all of the Pu–Pu pairs at 8.31 Å and in none at 8.80 Å. The real crystal's pattern can be another.", "It isn't an altermagnet, since a translation takes one spin's atoms to the other's, which makes the two spins' bands the same at every k-point. Of the orders that were searched, the best altermagnet lies 9 meV per Pu higher. That compares the best order of each sort on the structure and k-points of the search's rougher runs, and so leaves out what each gains by relaxing.", "The remaining notes are on the crystal's structure and ground state.", "The magnetic order is undecided, since the lowest states are too close to rank with confidence.", "Spin–orbit coupling takes the ground state's density of states at the Fermi level from 0.27 to 0.14 per eV per atom."]}}